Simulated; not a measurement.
{"subject": "A step of wet etching: the Si–Cl bond of Si(OH)₃–Cl, attacked in water by HF₂⁻, with 3 further water molecules", "context": "The molecule can be a dissolved product of etching. The etchant is met in buffered and dilute HF. Clusters and etchants are crossed systematically, so this needn't be a workable etch, and one step's rate isn't a film's etch rate.", "cluster_smiles": "O[Si:1](O)(O)[Cl:2]", "etchant_smiles": "[F-:3].F", "numbered_atoms": "1 is the centre, 2 leaves it, and 3 or an atom like it attacks. Protons on N, O, S and halogens are free to move, so the names are of the starting forms.", "total_charge": -1, "method": {"search": "A learned potential (OrbMol-v2), with a correction for the solvent that we fitted to DFT, searched at random for the complexes, intermediates and saddles, with protons passing directly or by way of the other molecules. It kept only paths on which the named etchant breaks the named bond, though a water may bind the centre too, and which leave the cluster's other bonds whole. So an attack by another of the molecules, on another bond or on a capping group may be faster. Most of that search ran on a quicker network that we taught to copy the potential, which then refined the lowest. All structures are closed shells, so no path by way of radicals, or of the solid's own electrons and holes, was searched.", "structures_and_vibrations": "B3LYP-D4 in PySCF, in a C-PCM continuum of water with SMD's radii (but at least 2 Å for metals), then converged the lowest candidates, followed each saddle downhill to both its ends by relaxations in short steps, and gave the vibrations, by differences of its forces. Its basis is def2-SVP on H to F, and def2-TZVP on heavier atoms without the main groups' f functions, with diffuse functions on N, chalcogens and halogens. Every structure, vibration and energy here is from DFT or beyond. ", "energies": "Final energies are single points by PySCF, in the def2-TZVPD basis with density fitting, in SMD's continuum of water at 25 °C, with SMD18's radii for Br and I and at least 2 Å for each metal. Elements past Kr have def2's scalar-relativistic core potentials, and there is no other relativity, no spin–orbit coupling and no counterpoise correction. The second continuum is C-PCM, with 1.2 times the van der Waals radii (1.32 Å for H, and at least 2.4 Å for metals) and no surface tensions. The values in a vacuum are on the same structures. There most ions with two or more negative charges don't bind their last electrons, which only the basis holds in. CCSD(T) is a composite estimate of its basis limit in a vacuum, with ωB97M-V's solvation energy added: Hartree–Fock in quadruple zeta, MP2's correlation extrapolated from triple and quadruple zeta (both by PySCF), and Psi4's DLPNO-CCSD(T) less its local MP2 in triple zeta, with its normal cut-offs, but for a tight one on pairs and looser ones on triples. The bases are jun-cc-pV(n+d)Z for H, B to F and Al to Cl, cc-pwCVnZ for the d block, and aug-cc-pwCVnZ less its highest diffuse shell for the heavier p block, with core potentials from Cu on. The d block's outer cores and the heavier p block's d shells are correlated, and other cores are frozen. On 14 small reactions of ours, the local approximation was 0.014 eV (0.6% of their mean size) from canonical CCSD(T) on average, and at most 0.04 eV (3%), and bound every complex a little too weakly.", "charges_and_bond_orders": "Charges, Wiberg's bond orders (both in intrinsic atomic orbitals) and frontier levels are ωB97M-V's in SMD. Atoms are numbered by their lines in that point's own structure, and angles are in degrees.", "free_energies": "A free energy adds to each method's energy the zero-point and thermal terms of a rigid rotor and harmonic oscillator, with Grimme's free-rotor entropy for soft modes, at 1 mol/L. Each state is the lowest arrangement that was found for it, with no symmetry number or entropy of conformers, so values are for one bond. Changes of conformer and of hydrogen bonds, the moves of protons away from an intermediate's centre or within the reactants' and products' complexes, and a metal's uptake of water are all taken to be fast.", "barriers_and_rates": "The barrier is the largest rise in free energy along the path, from the separate reactants, their complex, or any intermediate that is reached before that rise's top. B3LYP-D4, with estimated thermal terms, judges which minima off the path are so reached. But where such a minimum seemed deep enough to raise the barrier, and its way in lay within about 30 kJ/mol of that top, ωB97M-V at 25 °C settles it for all methods. Every method's barrier is along the path that is lowest by ωB97M-V, which needn't be its own lowest. Rates are Eyring's, with no tunnelling or recrossing. The continuum is that of pure water at 25 °C at every temperature, which is a rough stand-in for a hot or concentrated bath, and its own entropy is counted in the energy. Bringing molecules together costs a gas's entropy here, so a barrier from the separate reactants probably grows too fast with temperature, by roughly 15 kJ/mol in 100 K, and these rates give no reliable activation energy."}, "known_errors": "These calculations missed their check against measurements, in every method. On 31 measured rates of molecules in water, ωB97M-V's barriers are 13 kJ/mol (17%) off on average, which is over a hundredfold in rate. It orders 49 of 53 clearly different pairs of molecules' rates rightly, but its differences are about as far off as the measured ones are large. Against 19 etch rates of Si, Ge and their compounds, each taken as one site's barrier, it's 27 kJ/mol (30%) off, and orders only 16 of 21 clear pairs rightly, so it doesn't predict selectivities. Its 22 activation energies are 30 kJ/mol (51%) too low on average. No molecule tested an oxidation, fluoride's attack on Si, or any bond of Si or Ge but Si–O, and nothing tested HfO₂, ZrO₂, a low-k film or any III–V compound but AlN. In our own tests, three new searches in place of the one, with an earlier and less thorough way of following them up, moved 102 barriers by 4 kJ/mol (6%) on average, 13 of them by over 10, and by at most 26. Converging and vibrating the structures again in a triple-zeta basis on every atom moved 21 smaller cases' barriers by 1.2 kJ/mol (1.4%) on average, and by at most 4. The forces leave out the grid's response. Adding it, on a finer grid, moved 34 structures' free energies by 0.3 kJ/mol on average (0.4% of a typical barrier), and by at most 3.", "separate_reactants": {"about": "The zero of every level is the cluster alone at 1 mol/L, and the etchant together with its waters at 1 mol/L, each in the continuum. The etchant's waters are arranged as in a further search, for forms with fewer hydrogen bonds, whose softer vibrations lower the free energy. ", "cluster": {"centre": "Si2", "centre's_charge": 1.81, "centre's_neighbours": [{"atoms": "Si2–Cl5", "group": "Cl, which leaves", "length_ang": 2.074, "bond_order": 0.83, "charge": -0.39, "hydrogen_bonds_accepted": 0}, {"atoms": "Si2–O1", "group": "OH", "length_ang": 1.623, "bond_order": 0.76, "charge": -0.91, "hydrogen_bonds_accepted": 0, "angle_from_the_leaving_atom": 110}, {"atoms": "Si2–O3", "group": "OH", "length_ang": 1.623, "bond_order": 0.76, "charge": -0.91, "hydrogen_bonds_accepted": 0, "angle_from_the_leaving_atom": 110}, {"atoms": "Si2–O4", "group": "OH", "length_ang": 1.623, "bond_order": 0.76, "charge": -0.91, "hydrogen_bonds_accepted": 0, "angle_from_the_leaving_atom": 110}], "highest_filled_eV": -11.477, "lowest_empty_eV": 0.549}, "etchant_with_its_waters": {"molecules": "HF₂⁻ + 3 H₂O", "highest_filled_eV": -11.33, "imaginary_modes_counted_as_real_per_cm": ["52i"]}}, "mechanism": "associative: the centre takes a new group, and the bond breaks afterwards", "lowest_path_found": [{"point": "the reactants' complex", "molecules": "SiH₃O₃Cl + HF₂⁻ + 3 H₂O", "free_energy_at_25_C_kJ_per_mol": {"ωB97M-V": 14.7, "PBE0-D3(BJ)": 7.7, "r²SCAN-D4": 2.5, "LC-ωPBE-D3(BJ)": 19.3, "CCSD(T)": 19.5, "ωB97M-V in C-PCM": 6.2}, "energy_without_thermal_terms_by_ωB97M-V_kJ_per_mol": -64.4, "centre": "Si2", "centre's_charge": 1.77, "centre's_neighbours": [{"atoms": "Si2–Cl5", "group": "Cl, which leaves", "length_ang": 2.083, "bond_order": 0.82, "charge": -0.4, "hydrogen_bonds_accepted": 0}, {"atoms": "Si2–O1", "group": "OH", "length_ang": 1.618, "bond_order": 0.79, "charge": -0.94, "hydrogen_bonds_accepted": 0, "angle_from_the_leaving_atom": 105}, {"atoms": "Si2–O3", "group": "OH", "length_ang": 1.622, "bond_order": 0.78, "charge": -0.94, "hydrogen_bonds_accepted": 0, "angle_from_the_leaving_atom": 108}, {"atoms": "Si2–O4", "group": "OH", "length_ang": 1.632, "bond_order": 0.75, "charge": -0.92, "hydrogen_bonds_accepted": 1, "angle_from_the_leaving_atom": 109}]}, {"point": "saddle 1", "what": "Between the two ends of its descents, Si2–F6 forms and H14 moves from F6 to F7.", "unstable_mode_per_cm": "187i", "that_mode_mostly_changes": ["Si2–F6", "F6–H14"], "free_energy_at_25_C_kJ_per_mol": {"ωB97M-V": 35.2, "PBE0-D3(BJ)": 40.9, "r²SCAN-D4": 30.5, "LC-ωPBE-D3(BJ)": 48.0, "CCSD(T)": 42.7, "ωB97M-V in C-PCM": 28.7}, "energy_without_thermal_terms_by_ωB97M-V_kJ_per_mol": -43.0, "centre": "Si2", "centre's_charge": 1.77, "centre's_neighbours": [{"atoms": "Si2–Cl5", "group": "Cl, which leaves", "length_ang": 2.181, "bond_order": 0.68, "charge": -0.5, "hydrogen_bonds_accepted": 0}, {"atoms": "Si2–O1", "group": "OH", "length_ang": 1.638, "bond_order": 0.76, "charge": -0.93, "hydrogen_bonds_accepted": 0, "angle_from_the_leaving_atom": 96}, {"atoms": "Si2–O3", "group": "OH", "length_ang": 1.653, "bond_order": 0.73, "charge": -0.92, "hydrogen_bonds_accepted": 0, "angle_from_the_leaving_atom": 93}, {"atoms": "Si2–O4", "group": "OH", "length_ang": 1.634, "bond_order": 0.76, "charge": -0.94, "hydrogen_bonds_accepted": 0, "angle_from_the_leaving_atom": 97}, {"atoms": "Si2–F6", "group": "F", "length_ang": 2.121, "bond_order": 0.24, "charge": -0.61, "hydrogen_bonds_accepted": 1, "angle_from_the_leaving_atom": 174}], "other_changing_bonds": [{"atoms": "F6–H14", "length_ang": 1.264, "bond_order": 0.3}, {"atoms": "F7–H14", "length_ang": 1.047, "bond_order": 0.51}]}, {"point": "intermediate 1", "what": "an adduct", "molecules": "SiH₃O₃ClF⁻ + HF + 3 H₂O", "free_energy_at_25_C_kJ_per_mol": {"ωB97M-V": 4.6, "PBE0-D3(BJ)": 6.9, "r²SCAN-D4": -2.2, "LC-ωPBE-D3(BJ)": 16.6, "CCSD(T)": 9.1, "ωB97M-V in C-PCM": -5.5}, "energy_without_thermal_terms_by_ωB97M-V_kJ_per_mol": -76.1, "centre": "Si2", "centre's_charge": 1.83, "centre's_neighbours": [{"atoms": "Si2–Cl5", "group": "Cl, which leaves", "length_ang": 2.406, "bond_order": 0.47, "charge": -0.63, "hydrogen_bonds_accepted": 0}, {"atoms": "Si2–O1", "group": "OH", "length_ang": 1.673, "bond_order": 0.68, "charge": -0.89, "hydrogen_bonds_accepted": 1, "angle_from_the_leaving_atom": 87}, {"atoms": "Si2–O3", "group": "OH", "length_ang": 1.661, "bond_order": 0.72, "charge": -0.92, "hydrogen_bonds_accepted": 0, "angle_from_the_leaving_atom": 86}, {"atoms": "Si2–O4", "group": "OH", "length_ang": 1.648, "bond_order": 0.74, "charge": -0.93, "hydrogen_bonds_accepted": 0, "angle_from_the_leaving_atom": 88}, {"atoms": "Si2–F7", "group": "F", "length_ang": 1.711, "bond_order": 0.48, "charge": -0.62, "hydrogen_bonds_accepted": 1, "angle_from_the_leaving_atom": 177}]}, {"point": "saddle 2", "what": "Between the two ends of its descents, Si2–Cl5 breaks.", "unstable_mode_per_cm": "95i", "that_mode_mostly_changes": ["Si2–Cl5"], "free_energy_at_25_C_kJ_per_mol": {"ωB97M-V": 7.7, "PBE0-D3(BJ)": 11.8, "r²SCAN-D4": 1.6, "LC-ωPBE-D3(BJ)": 22.4, "CCSD(T)": 13.7, "ωB97M-V in C-PCM": -6.4}, "energy_without_thermal_terms_by_ωB97M-V_kJ_per_mol": -76.9, "centre": "Si2", "centre's_charge": 1.88, "centre's_neighbours": [{"atoms": "Si2–Cl5", "group": "Cl, which leaves", "length_ang": 2.598, "bond_order": 0.35, "charge": -0.72, "hydrogen_bonds_accepted": 0}, {"atoms": "Si2–O1", "group": "OH", "length_ang": 1.659, "bond_order": 0.71, "charge": -0.89, "hydrogen_bonds_accepted": 1, "angle_from_the_leaving_atom": 83}, {"atoms": "Si2–O3", "group": "OH", "length_ang": 1.649, "bond_order": 0.74, "charge": -0.91, "hydrogen_bonds_accepted": 0, "angle_from_the_leaving_atom": 84}, {"atoms": "Si2–O4", "group": "OH", "length_ang": 1.65, "bond_order": 0.72, "charge": -0.9, "hydrogen_bonds_accepted": 1, "angle_from_the_leaving_atom": 84}, {"atoms": "Si2–F7", "group": "F", "length_ang": 1.665, "bond_order": 0.54, "charge": -0.63, "hydrogen_bonds_accepted": 0, "angle_from_the_leaving_atom": 176}]}, {"point": "the products' complex", "molecules": "SiH₃O₃F + Cl⁻ + HF + 3 H₂O", "free_energy_at_25_C_kJ_per_mol": {"ωB97M-V": -53.1, "PBE0-D3(BJ)": -58.1, "r²SCAN-D4": -68.4, "LC-ωPBE-D3(BJ)": -40.6, "CCSD(T)": -51.0, "ωB97M-V in C-PCM": -65.5}, "energy_without_thermal_terms_by_ωB97M-V_kJ_per_mol": -137.1, "centre": "Si2", "centre's_charge": 1.99, "centre's_neighbours": [{"atoms": "Si2–Cl5", "group": "Cl, which leaves", "length_ang": 3.984, "bond_order": 0, "charge": -0.75, "hydrogen_bonds_accepted": 3}, {"atoms": "Si2–O1", "group": "OH", "length_ang": 1.62, "bond_order": 0.79, "charge": -0.94, "hydrogen_bonds_accepted": 0}, {"atoms": "Si2–O3", "group": "OH", "length_ang": 1.623, "bond_order": 0.77, "charge": -0.93, "hydrogen_bonds_accepted": 0}, {"atoms": "Si2–O4", "group": "OH", "length_ang": 1.63, "bond_order": 0.75, "charge": -0.92, "hydrogen_bonds_accepted": 1}, {"atoms": "Si2–F7", "group": "F", "length_ang": 1.608, "bond_order": 0.62, "charge": -0.59, "hydrogen_bonds_accepted": 0}]}], "barrier": {"at_25_C_kJ_per_mol": {"ωB97M-V": 35.2, "PBE0-D3(BJ)": 40.9, "r²SCAN-D4": 30.5, "LC-ωPBE-D3(BJ)": 48.0, "CCSD(T)": 42.7, "ωB97M-V in C-PCM": 28.7}, "range_over_the_methods_kJ_per_mol": 19.3, "that_range_as_percent_of_ωB97M-V's_barrier": 55, "by_ωB97M-V_it_runs": "from the separate reactants to saddle 1", "its_parts_by_ωB97M-V_kJ_per_mol": {"energy_in_a_vacuum": -84.4, "the_continuum": 41.4, "zero_point_energy": 14.4, "thermal_enthalpy": -7.1, "minus_T_times_entropy": 70.9}, "the_same_rise_by_the_structures'_B3LYP-D4_kJ_per_mol": 47.4}, "rates": [{"celsius": 25, "barrier_by_ωB97M-V_kJ_per_mol": 35.2, "log10_of_the_rate_per_second_with_1_mol_per_L_of_etchant": {"ωB97M-V": 6.6, "PBE0-D3(BJ)": 5.6, "r²SCAN-D4": 7.5, "LC-ωPBE-D3(BJ)": 4.4, "CCSD(T)": 5.3, "ωB97M-V in C-PCM": 7.8}, "log10_of_the_dilute_rate_constant_from_the_separate_reactants_by_ωB97M-V_L_per_mol_s": 6.6}, {"celsius": 80, "barrier_by_ωB97M-V_kJ_per_mol": 47.5, "log10_of_the_rate_per_second_with_1_mol_per_L_of_etchant": {"ωB97M-V": 5.8, "PBE0-D3(BJ)": 5.0, "r²SCAN-D4": 6.5, "LC-ωPBE-D3(BJ)": 3.9, "CCSD(T)": 4.7, "ωB97M-V in C-PCM": 6.8}}], "another_path": {"mechanism": "direct: no adduct of the new group was found to lie on the path", "points": ["the reactants' complex", {"point": "saddle 3", "what": "Between the two ends of its descents, Si2–F6 forms and Si2–Cl5 breaks.", "unstable_mode_per_cm": "208i", "that_mode_mostly_changes": ["Si2–F6"], "free_energy_at_25_C_kJ_per_mol": {"ωB97M-V": 42.4, "PBE0-D3(BJ)": 46.6, "r²SCAN-D4": 38.4, "LC-ωPBE-D3(BJ)": 53.1, "CCSD(T)": 50.2, "ωB97M-V in C-PCM": 35.4}, "energy_without_thermal_terms_by_ωB97M-V_kJ_per_mol": -30.8, "centre": "Si2", "centre's_charge": 1.78, "centre's_neighbours": [{"atoms": "Si2–Cl5", "group": "Cl, which leaves", "length_ang": 2.183, "bond_order": 0.68, "charge": -0.5, "hydrogen_bonds_accepted": 0}, {"atoms": "Si2–O1", "group": "OH", "length_ang": 1.636, "bond_order": 0.75, "charge": -0.93, "hydrogen_bonds_accepted": 0, "angle_from_the_leaving_atom": 100}, {"atoms": "Si2–O3", "group": "OH", "length_ang": 1.646, "bond_order": 0.75, "charge": -0.91, "hydrogen_bonds_accepted": 0, "angle_from_the_leaving_atom": 94}, {"atoms": "Si2–O4", "group": "OH", "length_ang": 1.63, "bond_order": 0.77, "charge": -0.94, "hydrogen_bonds_accepted": 0, "angle_from_the_leaving_atom": 99}, {"atoms": "Si2–F6", "group": "F", "length_ang": 2.201, "bond_order": 0.21, "charge": -0.62, "hydrogen_bonds_accepted": 1, "angle_from_the_leaving_atom": 174}]}, "the products' complex"], "barrier_at_25_C_kJ_per_mol": {"ωB97M-V": 42.4, "PBE0-D3(BJ)": 46.6, "r²SCAN-D4": 38.4, "LC-ωPBE-D3(BJ)": 53.1, "CCSD(T)": 50.2, "ωB97M-V in C-PCM": 35.4}}, "net_reaction": {"about": "That bond's reaction with the neutral reagent, between separate molecules in the continuum with no explicit water, each at 1 mol/L but for water, which is pure. Against eight measured equilibria, ωB97M-V's net reactions are 28 kJ/mol (109%) too favourable for the four in which HF replaces a borate's OH, and 6 (47%) off on average for the rest. Against the NBS tables (Wagman et al., J. Phys. Chem. Ref. Data 11, Suppl. 2, 1982), ωB97M-V in SMD hydrates a lone HF 14 kJ/mol (43%) too weakly, and a water 4 kJ/mol (16%) too strongly, which by itself makes the side with HF too high.", "smiles": "F + O[Si](O)(O)Cl >> Cl + O[Si](O)(O)F", "free_energy_at_25_C_kJ_per_mol": {"ωB97M-V": -43.9, "PBE0-D3(BJ)": -37.5, "r²SCAN-D4": -45.6, "LC-ωPBE-D3(BJ)": -41.1, "CCSD(T)": -45.4, "ωB97M-V in C-PCM": -47.0}, "energy_without_thermal_terms_by_ωB97M-V_kJ_per_mol": -37.9}, "starts_in_the_search": 9003, "series": ["Si–Cl, with OH or Cl on the centre, in which what changes is the number of Cl groups on the centre", "Si–Cl, with OH or OSiH₃ on the centre, in which what changes is the number of OSiH₃ groups on the centre", "Si(OH)₃–Cl with each etchant"], "structures_ang": {"the separate cluster": ["O -0.016 1.149 -1.121", "Si 0.020 0.012 0.037", "O 0.759 -1.314 -0.537", "O -1.501 -0.362 0.462", "Cl 1.051 0.726 1.688", "H 0.806 1.547 -1.448", "H 0.957 -2.062 0.048", "H -2.076 0.305 0.869"], "the reactants' complex": ["O -0.407 2.545 -0.680", "Si 0.724 1.399 -0.849", "O 0.293 0.251 -1.911", "O 1.113 0.771 0.606", "Cl 2.375 2.405 -1.626", "F 0.530 -2.234 -1.213", "F -1.318 -2.607 0.138", "O 2.408 -1.543 0.538", "O -2.671 1.667 0.428", "O -1.311 -0.326 1.704", "H -1.284 2.273 -0.280", "H 0.400 -0.713 -1.676", "H 1.684 -0.053 0.625", "H -0.489 -2.459 -0.479", "H 3.283 -1.515 0.121", "H 1.806 -1.935 -0.141", "H -3.042 2.279 1.083", "H -2.291 0.917 0.956", "H -0.428 0.032 1.476", "H -1.373 -1.154 1.183"], "saddle 1": ["O -1.502 0.296 -1.012", "Si -1.968 -0.476 0.355", "O -2.816 -1.892 0.257", "O -1.221 -0.108 1.761", "Cl -3.761 0.722 0.684", "F -0.354 -1.802 -0.014", "F 1.940 -1.586 -0.195", "O 1.454 0.341 1.839", "O 1.129 0.464 -1.860", "O 1.287 2.463 0.056", "H -0.577 0.202 -1.331", "H -2.235 -2.654 0.103", "H -0.230 -0.047 1.779", "H 0.903 -1.700 -0.106", "H 1.434 1.153 1.278", "H 1.856 -0.332 1.260", "H 1.649 -0.266 -1.468", "H 1.379 0.504 -2.795", "H 1.225 1.856 -0.717", "H 0.407 2.863 0.127"], "intermediate 1": ["O -0.435 -1.876 -0.439", "Si -0.393 -0.755 -1.680", "O 0.396 -1.103 -3.100", "O -1.347 0.583 -1.569", "Cl -2.280 -1.910 -2.628", "F -0.624 2.682 0.015", "F 0.985 -0.019 -0.984", "O 2.572 0.785 1.091", "O 0.159 1.621 1.996", "O -1.011 -0.800 2.063", "H -1.126 -2.545 -0.566", "H 1.311 -0.781 -3.104", "H -0.981 1.333 -1.050", "H 2.949 0.038 1.581", "H 1.097 1.364 1.793", "H 2.122 0.384 0.320", "H -0.321 0.748 2.060", "H -0.280 2.220 0.908", "H -0.811 -1.205 1.187", "H -1.979 -0.764 2.107"], "saddle 2": ["O 0.569 -1.966 -0.296", "Si 0.638 -0.783 -1.456", "O 1.305 -1.112 -2.929", "O -0.413 0.483 -1.337", "Cl -1.415 -2.064 -2.403", "F 0.418 2.653 0.069", "F 1.966 -0.039 -0.782", "O -2.522 0.133 0.461", "O 0.877 1.593 2.172", "O -0.419 -0.717 2.074", "H -0.135 -2.610 -0.481", "H 2.216 -0.788 -3.015", "H -0.041 1.286 -0.907", "H -2.832 1.025 0.680", "H 1.826 1.413 2.267", "H -1.877 0.262 -0.271", "H 0.424 0.694 2.164", "H 0.636 2.206 0.979", "H 0.027 -1.245 1.379", "H -1.251 -0.425 1.630"], "the products' complex": ["O 0.039 -1.545 -1.609", "Si -1.097 -1.673 -0.461", "O -0.682 -2.553 0.838", "O -1.658 -0.221 0.024", "Cl 1.827 -1.389 2.230", "F 1.043 2.282 0.020", "F -2.294 -2.502 -1.145", "O 2.179 -0.212 -0.725", "O 0.019 1.096 1.812", "O -1.195 1.838 -1.578", "H 0.867 -1.041 -1.360", "H 0.114 -2.254 1.350", "H -1.587 0.546 -0.618", "H 1.890 0.713 -0.593", "H 0.637 0.360 2.065", "H 2.228 -0.576 0.188", "H -0.719 0.636 1.344", "H 0.604 1.775 0.849", "H -0.388 2.153 -1.121", "H -1.828 2.570 -1.509"], "saddle 3": ["O -0.448 -0.755 -1.105", "Si -1.451 -1.059 0.151", "O -2.396 -2.405 0.117", "O -1.055 -0.440 1.606", "Cl -3.081 0.305 -0.347", "F 0.051 -2.613 0.566", "F 2.290 -2.066 0.698", "O 1.507 0.308 1.861", "O -0.356 1.820 -2.026", "O 1.576 2.295 -0.053", "H -0.492 0.149 -1.499", "H -1.884 -3.206 0.320", "H -0.096 -0.199 1.748", "H 1.274 -2.324 0.624", "H 1.559 1.020 1.178", "H 1.962 -0.462 1.464", "H -0.062 1.972 -2.938", "H -1.197 2.300 -1.946", "H 1.418 3.175 0.323", "H 0.881 2.183 -0.740"]}, "run_times": ["search by a learned potential (OrbMol-v2) plus a model of solvation, 2 runs (12 to 20 atoms): 333 to 1,220 s each on 16 vCPUs (AMD EPYC).", "convergence of saddles, with the descents to their ends, by B3LYP-D4 in C-PCM water, in PySCF, 3 runs (20 atoms): 451 to 469 s each on 8 vCPUs (AMD EPYC).", "relaxation of the lowest candidates by B3LYP-D4 in C-PCM water, in PySCF, 4 runs (20 atoms): 29 to 347 s each on 8 vCPUs (AMD EPYC).", "vibrations by B3LYP-D4 in C-PCM water, in PySCF, 6 runs (20 atoms): 282 to 411 s each on 16 vCPUs (AMD EPYC).", "search by a learned potential (OrbMol-v2) plus a model of solvation, 4 runs (2 to 8 atoms): 9 to 157 s each on 4 vCPUs (AMD EPYC, Intel Xeon).", "relaxation of the lowest candidates by B3LYP-D4 in C-PCM water, in PySCF, 5 runs (2 to 12 atoms): 12 to 105 s each on 4 vCPUs (AMD EPYC).", "vibrations by B3LYP-D4 in C-PCM water, in PySCF, 5 runs (2 to 12 atoms): 7 to 189 s each on 4 vCPUs (AMD EPYC).", "def2-TZVPD single points in PySCF, in four functionals in SMD water, and in ωB97M-V also in C-PCM and a vacuum, 11 runs (2 to 20 atoms): 9 to 474 s each on 4 vCPUs (AMD EPYC, Intel Xeon)."]}